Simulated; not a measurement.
{"formula": "La8As3NTe4", "space_group": "R-3m", "property": "plasma frequency and Fermi velocity", "method": {"name": "r²SCAN+rVV10", "program": "The DFT code and BoltzTraP2 26.3.1", "known_error": "In our tests on 28 metals, its plasma frequencies missed the measured ones by 13% in the median and were mostly too high, most of all in the magnets Fe and FeSn, at 1.7 and 2.6 times the measured."}, "notes": ["BoltzTraP2 interpolated the bands from 344 irreducible k-points. The sums over the Fermi surface are at 300 K, without spin–orbit coupling. The plasma frequency is Drude's, unscreened. All electrons are taken to have one mean free path λ, which isn't calculated. Correlations that make electrons heavier are left out."], "values": {"plasma_frequency_eV": 2.59, "rms_fermi_velocity_1e5_m_per_s": 4.46, "resistivity_times_mean_free_path_1e-16_ohm_m2": 34.5, "lowest_plasma_frequency_eV": 2.04, "highest_plasma_frequency_eV": 2.82, "resistivity_times_mean_free_path_along_best_axis_1e-16_ohm_m2": 29.4, "resistivity_times_mean_free_path_along_worst_axis_1e-16_ohm_m2": 52.9}, "structure": {"cell": {"a": 8.657, "c": 22.177}, "sites": [["La", "6c", 0, 0, 0.2414], ["La", "18h", 0.1552, 0.8448, 0.5697], ["As", "9d", 0.5, 0, 0.5], ["N", "3b", 0, 0, 0.5], ["Te", "3a", 0, 0, 0], ["Te", "9e", 0.5, 0, 0]], "relaxed_in": "r²SCAN+rVV10", "starting_structure": "a calculated one from the Alexandria database"}, "ground_state": {"method": "r²SCAN+rVV10", "program": "dft", "energy_above_hull_meV_per_atom": 76, "magnetic_order": "none"}, "notes_on_the_results": {"notes": ["The plasma frequency is 2.82 eV in the ab plane and 2.04 along c, with a root mean square of 2.59. On their own k-mesh, these sums have 0.39 states per eV and atom at the Fermi level.", "The resistivity times λ is 29.4 × 10⁻¹⁶ Ω m² in the ab plane and 52.9 along c, with a harmonic mean of 34.5."]}, "run_times": {"this_property": ["r²SCAN+rVV10 single point with band energies, 7 runs (16 atoms, 100 k-points): from 9 s (bands at 28 k-points) to 92 s (bands at 320 k-points) on 16 vCPUs, summing to 5.2 min.", "BoltzTraP2, band interpolation and Boltzmann transport, 4 runs (16 atoms): from 2 s (4 bands, 28 irreducible k-points) to 3 s (5 bands, 344 irreducible k-points) on 4 vCPUs (Intel Xeon), summing to 9 s.", "Together these used 83 vCPU-minutes."]}}